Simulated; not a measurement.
{"formula": "NaFeO2", "space_group": "P4_12_12", "property": "electric field gradients and quadrupole couplings", "method": {"name": "r²SCAN+U (U = 2.5 eV on Fe)", "program": "dft", "known_error": "In our tests on 74 crystals, none a known magnet or with a U, 83 quadrupole couplings lay typically 10% from the measured ones, but small ones can be far off, and in four salts with nearly degenerate d orbitals Fe's Mössbauer splittings were mostly 1.6 to 3 times too large."}, "notes": ["The gradients are for atoms at rest. Vzz is the tensor's principal value of largest size. A coupling is the size of eQVzz/h, for the isotope's tabulated quadrupole moment Q (Stone, IAEA, INDC(NDS)-0833, 2021).", "The gradients are those of the magnetic state, whose order, uneven filling of the orbitals or slight distortion can give a site a gradient or an asymmetry that the structure's symmetry forbids. Where it makes a site's atoms differ, the largest is given. An NQR line leaves out the hyperfine field of that order, which would split it.", "The remaining notes are on the crystal's structure and ground state.", "A real form can lie above another if it is made at high pressure or temperature. DFT can also misrank two forms, as r²SCAN puts rutile above anatase, and hcp Co above bcc.", "In our tests on oxides, the gap in r²SCAN with a U missed measured ones by 0.5 eV on average, and was about as often too wide as too narrow.", "r²SCAN+U can choose the wrong magnetic order, or give one to a crystal that really has none."], "caution": "Some of these results are doubtful; see the notes after them.", "values": {"sites": {"Na": {"Vzz_1e21_V_per_m2": -1.25, "asymmetry": 0.91, "Vzz_axis": "at 24° to its shortest bond (to O)", "isotope": "23Na", "quadrupole_coupling_size_MHz": 3.15, "highest_NQR_line_MHz": 1.78}, "Fe": {"Vzz_1e21_V_per_m2": 1.85, "asymmetry": 0.25}, "O": {"Vzz_1e21_V_per_m2": 3.9, "asymmetry": 0.37, "isotope": "17O", "quadrupole_coupling_size_MHz": 2.42, "highest_NQR_line_MHz": 0.706}}}, "structure": {"cell": {"a": 5.562, "c": 7.185}, "sites": [["Na", "4a", 0.198, 0.198, 0], ["Fe", "4a", 0.8141, 0.8141, 0], ["O", "8b", 0.1464, 0.7783, 0.9636]], "relaxed_in": "r²SCAN+U (U = 2.5 eV on Fe)", "starting_structure": "a calculated one from the Materials Project"}, "ground_state": {"method": "r²SCAN+U", "program": "dft", "energy_above_hull_meV_per_atom": 10, "magnetic_order": "antiferromagnetic"}, "notes_on_the_results": {"notes": ["Where the asymmetry is near 1, Vzz's sign and axis say little.", "The remaining notes are on the crystal's structure and ground state.", "The crystal lies 10 meV per atom above another structure of this formula, one from the Materials Project in space group R-3m."]}, "run_times": {"this_property": ["r²SCAN+U single point with electric field gradients (16 atoms, 192 k-points, spin-polarised): 36 s on 16 vCPUs (AMD EPYC)."]}}